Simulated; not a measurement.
{"formula": "Zr2IrAl", "space_group": "P2_1/m", "property": "orbital make-up of the electronic states", "method": {"name": "r²SCAN, with Löwdin's projections of the states", "program": "our DFT code", "known_error": "In our tests on 61 crystals, our DFT code and VASP agreed within 0.05 eV on a centre and 1 point on a share nine times in ten, but another choice of orbitals often changes a share by 10 to 60% of itself, and typically moves a centre by 0.1 eV, or by 0.3 for an early metal's d and 0.7 for a metal's p."}, "notes": ["Our DFT code projects the states on free atoms' orbitals, made orthogonal by Löwdin's method, and our own script averages over energy, so counts and shares are approximate.", "A shell's centre is the mean energy of the middle 80% of its filled states, over all its element's atoms, and its marks are the means around their 10% and 90% points. Its count includes its share of the bonds, so a formally empty shell has one too.", "Energies are from the Fermi level, and states are counted down to −12 eV, or −17 for Zr 4d and Al 3p. A shell may have gaps between its marks, so its centre is a mean and needn't be a level. Weight in a distant band can pull a mark far out, and the centre too.", "Densities of states are of both spins, and are converged to about 5%, except beside narrow peaks and in dips. Those at the Fermi level are averaged over about 0.1 eV, so beside a steep edge they take in its tail.", "The rest of the states lies in shells that aren't named, such as most elements' outer s, or in no orbital, as between the atoms. Most metals' empty p shells aren't projected on, so their neighbours' counts and shares take in part of that weight.", "These states are calculated without spin–orbit coupling, which would split Ir 5d."], "values": {"filled_shells": {"Zr 4d": {"electrons_per_atom": 3.0, "centre_eV": -2.33, "lower_mark_eV": -4.8, "upper_mark_eV": -0.4}, "Ir 5d": {"electrons_per_atom": 7.9, "centre_eV": -3.34, "lower_mark_eV": -4.4, "upper_mark_eV": -1.9}, "Al 3p": {"electrons_per_atom": 2.4, "centre_eV": -2.65, "lower_mark_eV": -5.3, "upper_mark_eV": -0.6}}, "states_at_the_fermi_level_per_eV_per_atom": 0.74, "mean_states_per_eV_per_atom_in_ranges_from_the_fermi_level": {"−1.5 to 0 eV": 0.73, "−0.3 to 0 eV": 0.64, "0 to 0.3 eV": 0.7, "0 to 1.5 eV": 0.78}, "shares_at_the_fermi_level_percent": {"Zr 4d": 62, "Al 3p": 14, "Ir 5d": 13, "the rest": 11}, "states_at_the_fermi_level_per_eV_per_atom_of_its_element": {"Zr 4d": 0.92, "Ir 5d": 0.37, "Al 3p": 0.43}}, "structure": {"cell": {"a": 5.68, "b": 4.353, "c": 6.758, "beta": 113.59}, "sites": [["Zr", "2e", 0.1695, 0.25, 0.4161], ["Zr", "2e", 0.2333, 0.25, 0.9183], ["Ir", "2e", 0.6477, 0.25, 0.3056], ["Al", "2e", 0.6622, 0.25, 0.7697]], "relaxed_in": "r²SCAN", "starting_structure": "a calculated one from the Alexandria database"}, "ground_state": {"method": "r²SCAN", "program": "our DFT code", "energy_above_hull_meV_per_atom": 79, "magnetic_order": "none"}, "notes_on_the_results": {"notes": ["Within 1.5 eV of the Fermi level the density of states, per eV and atom and averaged over about 0.1 eV, is highest (1.13) at +1.25 eV. Within 1.5 eV of the Fermi level it is lowest (0.51) at −0.55 eV."]}, "run_times": {"this_property": ["Our DFT code, r²SCAN single point with density of states (8 atoms, 336 k-points, 2,145-point k-mesh for the density of states): 50 s on 16 vCPUs (Intel Xeon)."]}}